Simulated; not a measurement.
{"material": "amorphous SiO₂/largely crystalline HfO₂ with an oxide layer of 75% Mg and 25% La", "family": "dipole layers between amorphous silica and largely crystalline hafnia", "design": {"dopant": "La", "codopant": "Mg", "share": 75}, "added_cations_1e14_per_cm2": {"La": 1.81, "Mg": 5.44}, "method": "Learned potentials made this structure. NEP89 quenched the two films, and PET-MAD relaxed them, and then, with every mass set to 25 u, melted the middle of the stack at 5000 K, held it at 3200 K for 4.5 ps, cooled it to 1400 K in 9 ps and then to 100 K, and relaxed it. r²SCAN at 500 eV (PAW, Γ point, dipole correction) then relaxed it for up to 12 steps, towards 0.12 eV/Å. Atoms tagged 0 stayed where the potentials put them, and those tagged 2 moved as one body. The undoped stacks' and crystalline oxides' values were calculated beforehand in the DFT code, with the same PAW files. A threshold shift is the vacuum step of a blank, which is the same stack with a layer of HfO₂, less this stack's.", "check_against_measurements": "This method missed its check: for six elements, differences between mean shifts were 0.32 V off, where 0.25 was allowed and predicting no change gives 0.44. That supports a large change's direction, and not its size. The other quantities are unchecked.", "limits": "There is no silicon channel, gate metal or fixed charge, and the layer was put at the interface by hand. The potentials have no explicit long-range electrostatics. PET-MAD's energies favour large dipoles more than r²SCAN's do, so it probably exaggerates differences between layers. The slab's free faces can set its gap. The melt's height is fixed by an assumed volume for each oxide, which the added thickness mostly repeats.", "note": "This is one small glass. Its step scatters from glass to glass by 0.6 to 1.2 V, depending on the layer, so only the mean of many is a prediction. A state's shares are as the DFT code divides it among the atoms, and another division would give other shares.", "zero_of_the_shifts": "The blank only adds HfO₂ to HfO₂, which should shift nothing, yet its vacuum step lies 0.26 ± 0.05 V from that of the stack with no layer, for an unknown cause. So the zero of these shifts is unsure by about that much, and those from the blank were mostly more negative than the measured ones.", "threshold_shift_of_all_cells_V": {"mean": -0.414, "standard_error": 0.083, "cells": 127, "mean_from_the_stack_with_no_layer": -0.152}, "r2SCAN": {"vacuum_step_hafnia_less_silica_eV": -1.942, "slab_gap_eV": 3.275, "highest_filled_state_shares": {"O": 0.95, "Si": 0.04, "Hf": 0.0, "La": 0.0, "Mg": 0.02}, "lowest_empty_state_shares": {"O": 0.42, "Si": 0.0, "Hf": 0.35, "La": 0.23, "Mg": 0.0}, "threshold_shift_V": 0.944, "largest_force_left_eV_per_angstrom": 0.075, "dopants": {"La": {"effective_coordination_number": 4.12, "oxygen_bond_angstrom": 2.352, "share_of_its_oxygens_on_Si": 0.44, "share_of_its_oxygens_on_Hf": 0.67}, "Mg": {"effective_coordination_number": 4.11, "oxygen_bond_angstrom": 2.008, "share_of_its_oxygens_on_Si": 0.42, "share_of_its_oxygens_on_Hf": 0.62}}, "Si_O_Si_bridges": 40, "oxygens_on_one_Si": 16, "O_O_bonds": 0}, "structure_from_the_learned_potentials": {"cell_angstrom": [10.5, 10.5, 29.0], "elements": "O O Si Si Si Si O Si O O O Si O O O O O O O O Si Si Si Si O O O O O O O Si O O O O O O Si O Si O O O Si Si Si Si O O Si Si Si O O O Si O O O O O O Si Si Si O O O O O O Hf O O O Hf O Hf O O Hf Hf O Hf O O O O Hf O Hf Hf O O O O O O O O O O O O O O O O Hf O O Hf Hf O Hf O O O O Hf Hf Hf O Hf Hf Hf Hf O O O O O O Hf O O O O Hf Hf O O Hf La O O O Mg O O O O Mg La Mg Mg O O Mg Mg", "tags": "01000011111001110101001001000010001001101101101111101111101100010011000011211122222122212221112211222121211111121222211212121221121122211211212111111111111111111", "positions_angstrom": [[1.488, 1.186, 7.241], [3.842, 1.526, 10.212], [5.208, 3.607, 6.585], [2.001, 6.512, 8.806], [0.108, 1.765, 7.935], [2.524, 10.424, 7.015], [8.685, 1.154, 11.4], [7.505, 1.524, 12.433], [3.683, 3.11, 12.271], [3.723, 0.506, 12.633], [5.338, 1.697, 15.483], [10.142, 4.735, 8.235], [2.964, 9.984, 8.534], [7.429, 0.463, 13.725], [4.472, 9.56, 10.611], [5.995, 9.56, 16.1], [0.076, 7.246, 5.441], [8.669, 7.742, 13.394], [6.92, 10.474, 6.453], [5.312, 8.872, 13.198], [5.449, 0.636, 6.787], [6.545, 5.991, 6.726], [4.039, 4.74, 11.932], [3.738, 6.014, 6.45], [5.057, 3.62, 8.201], [6.867, 4.701, 10.429], [7.717, 6.801, 5.97], [5.443, 2.107, 6.108], [2.614, 6.814, 5.617], [1.752, 9.341, 6.083], [2.161, 7.226, 10.223], [5.653, 4.68, 9.264], [9.348, 0.839, 7.426], [1.266, 7.563, 7.81], [9.014, 5.483, 11.948], [9.539, 5.99, 7.415], [3.376, 6.123, 8.035], [2.846, 8.443, 12.44], [8.304, 5.523, 10.443], [9.103, 8.836, 6.556], [4.18, 9.417, 12.204], [0.07, 1.533, 9.53], [10.342, 3.314, 7.455], [9.799, 9.489, 10.376], [4.076, 1.798, 16.527], [9.23, 7.217, 6.37], [4.39, 1.737, 11.719], [7.528, 6.134, 16.192], [4.408, 4.861, 10.344], [9.171, 4.532, 9.494], [10.116, 0.55, 10.795], [4.172, 0.146, 9.412], [2.083, 7.104, 11.816], [5.049, 5.144, 13.091], [8.455, 7.097, 10.003], [0.641, 7.317, 12.534], [9.684, 6.609, 13.015], [7.96, 9.428, 8.65], [0.808, 0.594, 11.813], [7.243, 9.168, 11.137], [6.523, 4.466, 6.159], [3.907, 4.44, 6.022], [3.986, 0.092, 6.267], [8.332, 8.777, 10.085], [1.427, 7.761, 6.193], [8.323, 10.082, 7.224], [2.616, 2.262, 15.979], [2.693, 5.652, 12.189], [5.176, 6.732, 6.26], [1.083, 5.178, 8.846], [6.45, 5.825, 8.377], [5.37, 0.556, 8.407], [7.761, 1.139, 19.334], [5.842, 0.429, 19.738], [7.576, 4.323, 21.736], [0.635, 8.032, 15.868], [5.654, 9.54, 18.114], [9.327, 5.488, 19.954], [7.577, 8.104, 23.115], [0.581, 6.857, 21.534], [4.076, 4.328, 21.746], [5.827, 5.439, 22.02], [4.074, 8.107, 23.121], [1.089, 8.29, 18.363], [5.827, 0.195, 22.028], [0.576, 4.328, 21.746], [9.326, 1.558, 23.508], [0.113, 2.948, 17.16], [2.325, 1.562, 23.515], [4.076, 2.858, 23.139], [5.826, 1.56, 23.506], [8.661, 3.509, 17.275], [9.67, 8.689, 17.052], [2.031, 3.041, 19.063], [2.326, 9.255, 23.552], [2.326, 4.007, 23.559], [7.803, 3.014, 12.972], [8.764, 2.345, 15.524], [9.323, 4.003, 23.557], [0.579, 9.582, 21.736], [4.069, 1.609, 21.553], [3.162, 7.958, 15.238], [2.325, 6.812, 23.499], [1.387, 0.105, 14.667], [7.575, 1.605, 21.55], [3.672, 8.262, 18.098], [9.242, 10.379, 15.949], [5.751, 5.394, 19.904], [8.011, 4.729, 15.467], [7.572, 6.539, 19.436], [7.242, 2.119, 17.533], [4.064, 6.858, 21.535], [7.264, 0.696, 15.821], [0.578, 8.105, 23.12], [5.828, 9.251, 23.547], [2.326, 0.201, 22.033], [7.576, 9.578, 21.729], [9.129, 7.732, 18.81], [3.977, 0.447, 17.521], [4.075, 9.582, 21.736], [2.252, 7.078, 16.746], [0.576, 2.858, 23.14], [2.334, 9.894, 18.299], [9.328, 6.808, 23.488], [0.471, 1.828, 19.296], [9.326, 5.438, 22.02], [2.326, 5.445, 22.024], [0.479, 6.54, 19.36], [9.088, 2.764, 19.181], [5.829, 4.004, 23.558], [7.599, 10.148, 17.924], [2.159, 0.373, 19.918], [5.824, 6.811, 23.486], [0.578, 1.61, 21.553], [7.576, 2.856, 23.136], [2.39, 5.88, 19.866], [9.471, 0.332, 19.91], [9.325, 9.248, 23.545], [0.798, 5.709, 17.603], [9.279, 3.764, 13.998], [9.328, 0.195, 22.029], [6.095, 7.884, 19.061], [7.575, 6.851, 21.532], [0.276, 1.325, 15.716], [4.225, 3.087, 19.612], [4.541, 3.097, 17.423], [8.39, 7.466, 16.218], [7.639, 5.388, 17.71], [7.322, 9.022, 12.97], [5.989, 1.631, 11.784], [3.112, 5.314, 16.37], [6.011, 6.47, 15.741], [0.768, 0.478, 17.662], [5.071, 8.152, 15.023], [4.887, 4.435, 15.21], [1.588, 8.739, 14.248], [4.261, 6.838, 19.566], [10.166, 5.542, 14.132], [0.393, 2.595, 14.071], [1.77, 1.349, 13.191], [1.856, 3.957, 17.198]]}, "structure_after_r2SCAN": {"cell_angstrom": [10.5, 10.5, 29.0], "elements": "O O Si Si Si Si O Si O O O Si O O O O O O O O Si Si Si Si O O O O O O O Si O O O O O O Si O Si O O O Si Si Si Si O O Si Si Si O O O Si O O O O O O Si Si Si O O O O O O Hf O O O Hf O Hf O O Hf Hf O Hf O O O O Hf O Hf Hf O O O O O O O O O O O O O O O O Hf O O Hf Hf O Hf O O O O Hf Hf Hf O Hf Hf Hf Hf O O O O O O Hf O O O O Hf Hf O O Hf La O O O Mg O O O O Mg La Mg Mg O O Mg Mg", "tags": "01000011111001110101001001000010001001101101101111101111101100010011000011211122222122212221112211222121211111121222211212121221121122211211212111111111111111111", "positions_angstrom": [[1.488, 1.186, 7.241], [3.83, 1.529, 10.205], [5.208, 3.607, 6.585], [2.001, 6.512, 8.806], [0.108, 1.765, 7.935], [2.524, 10.424, 7.015], [8.704, 1.154, 11.355], [7.524, 1.551, 12.372], [3.727, 3.133, 12.257], [3.748, 0.526, 12.619], [5.376, 1.801, 15.402], [10.142, 4.735, 8.235], [2.964, 9.984, 8.534], [7.455, 0.516, 13.679], [4.489, 9.563, 10.601], [6.04, 9.668, 16.045], [0.076, 7.246, 5.441], [8.692, 7.77, 13.362], [6.92, 10.474, 6.453], [5.335, 8.906, 13.18], [5.449, 0.636, 6.787], [6.545, 5.991, 6.726], [4.051, 4.763, 11.902], [3.738, 6.014, 6.45], [5.057, 3.62, 8.201], [6.866, 4.694, 10.429], [7.717, 6.801, 5.97], [5.443, 2.107, 6.108], [2.614, 6.814, 5.617], [1.752, 9.341, 6.083], [2.185, 7.236, 10.212], [5.653, 4.68, 9.264], [9.348, 0.839, 7.426], [1.266, 7.563, 7.81], [9.03, 5.477, 11.965], [9.539, 5.99, 7.415], [3.376, 6.123, 8.035], [2.871, 8.459, 12.421], [8.301, 5.522, 10.451], [9.103, 8.836, 6.556], [4.2, 9.44, 12.192], [0.088, 1.527, 9.528], [10.342, 3.314, 7.455], [9.802, 9.473, 10.363], [4.1, 1.893, 16.428], [9.23, 7.217, 6.37], [4.412, 1.752, 11.696], [7.548, 6.227, 16.108], [4.401, 4.88, 10.319], [9.181, 4.542, 9.506], [10.134, 0.528, 10.775], [4.172, 0.146, 9.412], [2.108, 7.123, 11.8], [5.098, 5.202, 13.01], [8.447, 7.095, 10.023], [0.658, 7.344, 12.494], [9.716, 6.643, 13.001], [7.96, 9.428, 8.65], [0.819, 0.538, 11.805], [7.241, 9.181, 11.13], [6.523, 4.466, 6.159], [3.907, 4.44, 6.022], [3.986, 0.092, 6.267], [8.33, 8.777, 10.082], [1.427, 7.761, 6.193], [8.323, 10.082, 7.224], [2.644, 2.344, 15.874], [2.703, 5.665, 12.184], [5.176, 6.732, 6.26], [1.083, 5.178, 8.846], [6.45, 5.825, 8.377], [5.37, 0.556, 8.407], [7.813, 1.258, 19.247], [5.889, 0.563, 19.661], [7.632, 4.457, 21.643], [0.638, 8.085, 15.768], [5.696, 9.663, 18.054], [9.373, 5.614, 19.867], [7.632, 8.238, 23.022], [0.637, 6.992, 21.44], [4.132, 4.463, 21.652], [5.883, 5.574, 21.926], [4.13, 8.241, 23.028], [1.138, 8.382, 18.249], [5.882, 0.33, 21.934], [0.632, 4.462, 21.652], [9.382, 1.692, 23.415], [0.163, 3.033, 17.074], [2.381, 1.697, 23.422], [4.132, 2.993, 23.046], [5.882, 1.694, 23.412], [8.715, 3.623, 17.186], [9.704, 8.782, 16.95], [2.087, 3.134, 18.981], [2.382, 9.389, 23.459], [2.382, 4.142, 23.465], [7.811, 3.048, 12.887], [8.799, 2.46, 15.442], [9.378, 4.138, 23.464], [0.635, 9.716, 21.642], [4.124, 1.744, 21.459], [3.176, 8.103, 15.197], [2.381, 6.947, 23.406], [1.419, 0.181, 14.624], [7.631, 1.74, 21.457], [3.727, 8.381, 18.016], [9.271, 10.477, 15.866], [5.803, 5.507, 19.815], [7.986, 4.823, 15.361], [7.631, 6.667, 19.342], [7.286, 2.248, 17.458], [4.12, 6.992, 21.442], [7.3, 0.802, 15.752], [0.634, 8.239, 23.027], [5.884, 9.385, 23.454], [2.382, 0.335, 21.94], [7.632, 9.712, 21.636], [9.178, 7.855, 18.724], [4.014, 0.555, 17.426], [4.13, 9.716, 21.642], [2.28, 7.177, 16.662], [0.632, 2.992, 23.047], [2.37, 10.006, 18.19], [9.383, 6.942, 23.394], [0.516, 1.936, 19.194], [9.382, 5.573, 21.926], [2.382, 5.579, 21.931], [0.526, 6.653, 19.265], [9.149, 2.876, 19.087], [5.885, 4.139, 23.465], [7.64, 10.268, 17.858], [2.21, 0.45, 19.821], [5.88, 6.945, 23.393], [0.634, 1.744, 21.46], [7.632, 2.99, 23.043], [2.451, 6.001, 19.77], [9.526, 0.454, 19.823], [9.381, 9.383, 23.452], [0.815, 5.784, 17.535], [9.29, 3.836, 13.89], [9.384, 0.329, 21.935], [6.15, 8.009, 18.99], [7.63, 6.986, 21.438], [0.3, 1.42, 15.625], [4.287, 3.231, 19.512], [4.544, 3.206, 17.316], [8.403, 7.564, 16.145], [7.696, 5.496, 17.627], [7.341, 9.054, 12.96], [6.008, 1.634, 11.726], [3.136, 5.422, 16.28], [6.02, 6.571, 15.703], [0.806, 0.575, 17.57], [5.087, 8.258, 15.012], [4.941, 4.524, 15.126], [1.588, 8.825, 14.17], [4.317, 6.961, 19.471], [10.213, 5.591, 14.124], [0.403, 2.662, 13.956], [1.784, 1.398, 13.122], [1.894, 4.053, 17.108]]}, "run_times": ["melt and quench of 2 cells with the learned potential PET-MAD, 64 runs (161 atoms): 1,964 to 5,217 s each on 4 vCPUs (AMD EPYC, Intel Xeon).", "r²SCAN relaxation, 127 runs (161 atoms): 102 to 968 s each on 16 vCPUs (AMD EPYC, Intel Xeon).", "HSE06 single point, 4 runs (161 atoms): 380 to 702 s each on 16 vCPUs (AMD EPYC, Intel Xeon)."]}